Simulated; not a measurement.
{"formula": "Y2Ta4In3C3", "space_group": "C2/c", "property": "plasma frequency and Fermi velocity", "method": {"name": "r²SCAN", "program": "The DFT code and BoltzTraP2 26.3.1", "known_error": "In our tests on 28 metals, its plasma frequencies missed the measured ones by 13% in the median and were mostly too high, most of all in the magnets Fe and FeSn, at 1.7 and 2.6 times the measured."}, "notes": ["BoltzTraP2 interpolated the bands from 392 irreducible k-points. The sums over the Fermi surface are at 300 K, without spin–orbit coupling. The plasma frequency is Drude's, unscreened. All electrons are taken to have one mean free path λ, which isn't calculated. Correlations that make electrons heavier are left out."], "values": {"plasma_frequency_eV": 2.29, "rms_fermi_velocity_1e5_m_per_s": 3.01, "resistivity_times_mean_free_path_1e-16_ohm_m2": 30.1, "lowest_plasma_frequency_eV": 1.64, "highest_plasma_frequency_eV": 2.72, "resistivity_times_mean_free_path_along_best_axis_1e-16_ohm_m2": 22.0, "resistivity_times_mean_free_path_along_worst_axis_1e-16_ohm_m2": 54.6}, "structure": {"cell": {"a": 10.022, "b": 5.772, "c": 14.765, "beta": 103.41}, "sites": [["Y", "8f", 0.0403, 0.0783, 0.8908], ["Ta", "8f", 0.1086, 0.401, 0.0725], ["Ta", "8f", 0.233, 0.425, 0.4275], ["In", "4e", 0, 0.4601, 0.25], ["In", "8f", 0.2293, 0.1433, 0.2533], ["C", "4c", 0.25, 0.25, 0], ["C", "8f", 0.0873, 0.2622, 0.5]], "relaxed_in": "r²SCAN", "starting_structure": "a calculated one from the Open Quantum Materials Database"}, "ground_state": {"method": "r²SCAN", "program": "dft", "energy_above_hull_meV_per_atom": 92, "magnetic_order": "none"}, "notes_on_the_results": {"notes": ["The plasma frequency is 2.72 eV at 5° from a, 2.39 along b and 1.64 at 5° from the normal to the ab plane, with a root mean square of 2.29. On their own k-mesh, these sums have 0.38 states per eV and atom at the Fermi level.", "The resistivity times λ is 22.0 × 10⁻¹⁶ Ω m² at 5° from a, 28.0 along b and 54.6 at 5° from the normal to the ab plane, with a harmonic mean of 30.1."]}, "run_times": {"this_property": ["r²SCAN single point with band energies, 5 runs (24 atoms, 120 k-points): from 15 s (bands at 57 k-points) to 2.7 min (bands at 320 k-points) on 16 vCPUs, summing to 6.7 min.", "BoltzTraP2, band interpolation and Boltzmann transport, 3 runs (24 atoms, 8 bands): from 2 s (57 irreducible k-points) to 3 s (392 irreducible k-points) on 4 vCPUs (Intel Xeon), summing to 7 s.", "Together these used 1.8 vCPU-hours."]}}